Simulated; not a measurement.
{"series": "XPS lines: the passivants of one O vacancy (at O268, a vacancy of O) in a stack of nitrided SiO₂ on the polar faces of 4H-SiC, by the passivant", "what_changes": "the passivant. The atom with the hole differs too, as each member says", "about": "These values are gathered from the members' own records, and the series may have further members that aren't given here. A pair of members is compared in the methods that have both. The methods disagree on it if two put it in opposite orders, each by more than any stated margin, and it's otherwise too close to tell if one is within that margin. Signs are counted likewise. A percentage is null where the mean size is within the margin. Agreement between methods doesn't show that they're right.", "quantities": [{"quantity": "the change that the defect makes in an atom's Si 2p binding energy, in eV, with the defect in charge 0", "methods_and_checks": ["XPS binding energies by ΔSCF in VASP 6.6.1, with plane waves to 420 eV and PAW potentials, in the screened hybrid HSE06, the meta-GGA r²SCAN and the GGA PBEsol, each self-consistent. A binding energy is the total energy with one core electron taken from one atom, less the ground state's, with the atoms held. The valence electrons relax about the hole. The hole is spherical and has no spin, and the other core electrons are frozen, so there are no multiplets, spin–orbit splittings, satellites or widths. The structures were relaxed beforehand in our DFT code's HSE06. The runs have the one k-point (¼, ¼, ¼). The electron leaves the cell, and the hole's periodic images are removed by this study's own solution of Komsa and Pasquarello's model, with the layers' calculated optical permittivities. That leaves a lone hole at its nearest interface, with the thick layer on each side going on for ever, and with any layer of under 8.5 Å between them as it is. No layer has free carriers. The defect has the lowest form that a search found near its site, from starts that were built by rule or proposed by learned potentials. It's named as it was built, and its bonds show what it became. Only a few of the added and near atoms have a hole. Most near ones were picked for a bond to an added atom or for the largest change of their potential in our DFT code, so they aren't typical. Each charge has the spin that a search for lower electronic states found in our DFT code, and keeps it with the hole. Of the charges that stayed at the defect, those given are up to three that HSE06 has lowest as the Fermi level crosses the gap of 4H-SiC, with the one at its top, and the neutral one of a bare O vacancy. None under −4 was tried, and those over +4 only for some impurities and added protons. The defect's own images are removed by that model too, with static permittivities, and its cell is lined up with the clean stack at the far atoms. Each binding energy is calculated as a difference from the same line in a gas, and put on an absolute scale by the measured Si 2p at 107.3 eV in SiH₄ (as given in Ozaki, arXiv:1607.05544, 2016). A shift uses no measured value. The valence edge of 4H-SiC is its bulk's, at the layer's middle in the clean stack, in each functional's own bands, and a crystal's includes spin–orbit coupling. Its distance from this cell's last filled level is our DFT code's, with r²SCAN's for PBEsol. A measurement from the Fermi level is higher by that level's height over the edge. Against measurements, this study's HSE06 values (r²SCAN's at metals) were off on average by 0.32 eV (28.4%) in 55 shifts of atoms at interfaces or defects (with the right sign in 50 of the 51 of 0.3 eV or more), 0.33 eV (12.1%) in 16 shifts between layers (with the right sign in 16 of the 16 of 0.3 eV or more) and 0.42 eV (42% of a typical shift of 1 eV) in 38 lines counted from another element's or from a metal's Fermi level. Our marks are 25% with nine right signs in ten for each of the first two groups, and 0.5 eV for the third. By those, the first misses. Without GeO₂'s values, whose miss led us to change Ge's PAW file, the first group was 0.29 eV (26.6%) off, and the first misses. 49 more measured values have no calculated one. A measured peak's assignment to a bonding is itself often inferred, and some were measured on another shell, as Ga's and Ge's 3d. Of the shifts in the first two groups, Si's 36 were 0.20 eV (10.8%) off. As a test of the frozen core, HSE06's shifts between gas molecules were set against all-electron ΔSCF in PySCF: Si 2p was, on average over 5 shifts, 0.26 eV (12%) too large. Each value is one atom's, in one small model, and atoms of one bonding differ by a few tenths of an eV in a glass. The core is frozen but for the hole."], "members": [{"member": "a vacancy of O, with 2 H (built at O268), 1.3 Å into the amorphous SiO₂ from interface 1: Si175, bonded to the added H, with bonds to three C and one H", "HSE06": -0.6, "r²SCAN": -0.6, "PBEsol": -0.56}, {"member": "a vacancy of O, with 2 H (built at O268), 1.3 Å into the amorphous SiO₂ from interface 1: Si199, bonded to the added H, with bonds to two O, one H and one N", "HSE06": -0.58, "r²SCAN": -0.6, "PBEsol": -0.55}, {"member": "a vacancy of O, with H (built at O268), 1.6 Å into the amorphous SiO₂ from interface 1: Si175, 3.2 Å from the defect's centre, with bonds to three C", "HSE06": -0.68, "r²SCAN": -0.74}, {"member": "a vacancy of O, with H (built at O268), 1.6 Å into the amorphous SiO₂ from interface 1: Si199, bonded to the added H, with bonds to two O, one H and one N", "HSE06": -0.59, "r²SCAN": -0.61, "PBEsol": -0.57}], "agreement": {"margin": 0.1, "all methods": {"on_each_member's_sign": {"agree": 4, "disagree": 0}, "on_each_pair's_order": {"agree": 0, "disagree": 0, "too_close_to_tell": 6}}, "r²SCAN against HSE06": {"on_each_member's_sign": {"agree": 4, "disagree": 0}, "on_each_pair's_order": {"agree": 0, "disagree": 0, "too_close_to_tell": 6}, "mean_difference": -0.025, "mean_absolute_difference_as_percent_of_the_mean_size": 4.1, "mean_absolute_difference_in_changes_between_members_as_percent_of_their_mean_size": null}, "PBEsol against HSE06": {"on_each_member's_sign": {"agree": 3, "disagree": 0}, "on_each_pair's_order": {"agree": 0, "disagree": 0, "too_close_to_tell": 3}, "mean_difference": 0.03, "mean_absolute_difference_as_percent_of_the_mean_size": 5.1, "mean_absolute_difference_in_changes_between_members_as_percent_of_their_mean_size": null}}}]}